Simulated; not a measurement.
{"molecule": "RuH(CO)2", "what": "The cross section and rate for the ionisation of dicarbonylhydridoruthenium by electrons, with its polarisability, in the gas", "formula": "C2HO2Ru", "ligands": {"CO": "carbonyl"}, "about": "Each species is calculated as one molecule in vacuum, in its lowest form found. Molecules are chosen to fill series, and some have never been made.", "series": ["The ions of MH(CO)2, in the gas", "The ions of Ru(CO)2X, in the gas", "The ions of RuHₙ(CO)2, in the gas", "The ions of RuH(CO)ₙ, in the gas"], "method": {"structure": "The lowest form found of the neutral, a doublet, from starts that the learned potential OrbMol-v2 proposed. It was relaxed in ωB97X-D3(BJ), in PySCF.", "cross_section": "The binary-encounter-Bethe (BEB) model of Kim and Rudd (Phys. Rev. A 50, 3954), a formula with no fitted constant, on the binding and kinetic energies of Hartree–Fock orbitals from PySCF 2.15.1. Those are in def2-TZVP. The level with the largest share (100%) of the orbital that ωB97X-D3(BJ)'s ion lacks is moved to ωB97M-V's vertical ionisation energy, as is any that lies above that, and the others keep Hartree–Fock's energies, which are often too deep. The rates depend strongly on those levels, so they're rougher than the peak. It's the total over all the ions that a collision gives, but leaves out excitation followed by autoionisation. Orbitals of like energies are listed together. Atoms beyond Ne have that basis uncontracted, and SBKJC core potentials, after Huo and Kim (Chem. Phys. Lett. 319, 576). Ionisation from those cores is left out.", "on_G₀W₀'s_levels": "The same sum, on ωB97X-D3(BJ)'s orbitals in that basis, with their binding energies from PySCF's G₀W₀ (density-fitted, by analytic continuation), and with no level moved. Each estimates a band of the photoelectron spectrum, without spin–orbit coupling, though beyond about 20 eV a real band often breaks up into satellites. Levels that DFT puts deeper than 40 eV only keep DFT's energies, and are marked so. A level's make-up is Löwdin's, in the free atoms' orbitals. Each spin has levels of its own, which only roughly stand for the ion's multiplets.", "dipole_and_polarisability": "ωB97M-V without its VV10 term, in PySCF, with all electrons in x2c-TZVPPall and diffuse functions. The polarisability is the electronic part alone, from the dipole in small static fields."}, "checks_against_measurements": ["On 1 measured peak cross section of a transition metal's compound, BEB on Hartree–Fock's levels is off by 0.30 Å² (2.0%), but that is too few to judge. BEB on G₀W₀'s levels is off by 9.7%.", "The rates, and the cross sections away from the peak, aren't checked.", "On 23 measured first photoelectron bands of transition metals' compounds (mostly closed shells), G₀W₀ is off by a mean of 0.25 eV (2.6%) and at most 0.7 eV, which passes the limit of 5% that was set beforehand. Their deeper levels aren't checked.", "On 16 measured polarisabilities (of hydrides, halides, three metallocenes and OsO4), ωB97M-V is off by a mean of 0.31 Å³ (3.6%), which passes the limit of 6% that was set beforehand, as do its trends. It had no case like this one, so this counts as unchecked."], "vertical_ionisation_energy_eV": {"ωB97M-V": 8.12, "PBE0-D3(BJ)": 8.23, "r²SCAN-D4": 8.38, "B2GP-PLYP-D3(BJ)": 8.31, "CCSD(T)": 8.17}, "Hartree–Fock_orbitals_[binding_eV,kinetic_eV,electrons]": [[9.7, 44.9, 1], [9.8, 59.3, 2, "moved to the ionisation energy"], [9.9, 65.8, 1, "moved to the ionisation energy"], [10.6, 63.0, 3], [11.7, 27.9, 1], [12.2, 44.4, 1], [16.1, 50.9, 2], [17.4, 52.6, 8], [18.4, 50.6, 2], [21.9, 68.9, 4], [41.0, 77.8, 4], [57.7, 59.9, 2], [59.2, 59.2, 2], [60.3, 59.3, 2], [85.5, 37.1, 1], [87.2, 36.9, 1], [309.5, 436.2, 4], [562.0, 794.4, 4]], "BEB_cross_section_Å²": {"10 eV": 0.411, "12 eV": 1.12, "15 eV": 2.38, "20 eV": 4.43, "30 eV": 7.86, "50 eV": 10.8, "70 eV": 11.7, "100 eV": 11.7, "200 eV": 9.74, "500 eV": 5.98, "1000 eV": 3.7}, "its_peak": {"eV": 84, "Å²": 11.8}, "BEB_rate_coefficient_for_Maxwellian_electrons_m³_per_s": {"kT = 2 eV": {"value": 5.7e-16, "with_the_methods'_highest_and_lowest_ionisation_energies": [5e-16, 5.7e-16]}, "kT = 3 eV": {"value": 3.5e-15, "with_the_methods'_highest_and_lowest_ionisation_energies": [3.2e-15, 3.5e-15]}, "kT = 5 eV": {"value": 1.8e-14, "with_the_methods'_highest_and_lowest_ionisation_energies": [1.7e-14, 1.8e-14]}, "kT = 10 eV": {"value": 8.4e-14, "with_the_methods'_highest_and_lowest_ionisation_energies": [8.2e-14, 8.4e-14]}}, "on_G₀W₀'s_levels": {"G₀W₀_levels_[binding_eV,kinetic_eV,electrons,make-up]": [[8.0, 64.3, 1, "99% Ru 4d"], [8.5, 52.8, 1, "71% Ru 4d"], [8.5, 64.7, 1, "99% Ru 4d"], [8.7, 59.8, 2, "78% Ru 4d"], [9.1, 61.0, 2, "80% Ru 4d"], [11.4, 33.4, 1, "51% H 1s, 36% Ru 4d"], [11.5, 38.7, 1, "46% Ru 4d, 44% H 1s"], [14.1, 52.0, 2, "43% C 2s, 30% C 2p"], [15.9, 53.3, 9, "62% O 2p, 29% C 2p"], [16.2, 55.8, 1, "35% O 2p"], [18.9, 69.2, 3, "52% O 2p"], [19.0, 64.0, 1, "38% O 2p, 26% C 2s"], [34.6, 78.9, 4, "58% O 2s"], [51.9, 60.0, 3, "99% Ru 4p", "DFT's"], [52.8, 59.9, 3, "99% Ru 4p", "DFT's"], [75.8, 37.3, 2, "95% Ru 4s", "DFT's"], [282.9, 435.4, 4, "100% C 1s", "DFT's"], [525.2, 793.7, 4, "100% O 1s", "DFT's"]], "BEB_cross_section_Å²": {"10 eV": 0.575, "12 eV": 1.48, "15 eV": 2.9, "20 eV": 5.52, "30 eV": 9.36, "50 eV": 12.5, "70 eV": 13.4, "100 eV": 13.3, "200 eV": 11.0, "500 eV": 6.69, "1000 eV": 4.12}, "its_peak": {"eV": 80, "Å²": 13.5}, "BEB_rate_coefficient_for_Maxwellian_electrons_m³_per_s": {"kT = 2 eV": 7.2e-16, "kT = 3 eV": 4.4e-15, "kT = 5 eV": 2.3e-14, "kT = 10 eV": 1e-13}, "agreement": "Its first level, at 8.00 eV, is 1% below ωB97M-V's vertical ionisation energy. Its peak is 14% above that on Hartree–Fock's levels, and its rate at kT = 3 eV is 26% above theirs."}, "in_ωB97M-V": {"dipole_moment_D": 1.97, "mean_polarisability_Å³": 10.8}, "atoms_in_ωB97X-D3(BJ)_Å": "Ru 0.000 0.000 0.000; H 0.356 -1.518 -0.027; C -1.753 -0.728 0.366; O -2.716 -1.298 0.573; C 1.891 0.138 -0.373; O 3.007 0.063 -0.588", "run_times": ["ωB97X-D3(BJ) relaxations of a neutral species, with its vibrations, and its single points in four functionals and with spin–orbit coupling, and its ions at that structure, its Hartree–Fock orbitals and its dipole in small fields, in PySCF (6 atoms): 987 s on 4 vCPUs (Intel Xeon).", "ωB97X-D3(BJ) single points of a neutral and its cation, with the neutral's Hartree–Fock orbitals and G0W0 levels, in PySCF (6 atoms): 67 s on 4 vCPUs (Intel Xeon)."]}